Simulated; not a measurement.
{"formula": "CuGaO2", "space_group": "Pna2_1", "property": "Bader charges", "method": {"name": "r²SCAN, with Bader's analysis of the density", "program": "our DFT code", "known_error": "In our tests on over 100 crystals, our DFT code's and VASP's mean charges of an element differed by 0.01 e in the median, and by about 0.3 e at most, in perchlorates, where our DFT code's match a calculation with all the electrons."}, "notes": ["A Bader charge is not an oxidation state: in a salt it's usually smaller, and in an alloy it also counts how the atoms share the space.", "Our own script averages the atoms' charges, and gives any maximum of the density on a bond between two like atoms of a non-metal or metalloid to those atoms.", "The remaining notes are on the crystal's structure and ground state.", "r²SCAN binds monovalent Cu in oxides too weakly against divalent Cu and the metal, by about 0.1 eV for each Cu atom in our test against measurement. So it makes Cu₂O unstable against CuO and Cu, though the real one is stable.", "r²SCAN puts Cu's and Ag's filled d levels too high, so such a compound's gap is typically 0.8 to 1.5 eV too narrow, and can close."], "values": {"mean_charges_e": {"Cu": 0.69, "Ga": 1.91, "O": -1.3}, "mean_basin_volumes_Å3": {"Cu": 13.3, "Ga": 8.6, "O": 12.9}}, "structure": {"cell": {"a": 5.501, "b": 6.617, "c": 5.239}, "sites": [["Cu", "4a", 0.0133, 0.1206, 0], ["Ga", "4a", 0.0801, 0.623, -0.0388], ["O", "4a", 0.0585, 0.6029, 0.6082], ["O", "4a", 0.0998, 0.1545, 0.566]], "relaxed_in": "r²SCAN", "starting_structure": "a calculated one from the Materials Project"}, "ground_state": {"method": "r²SCAN", "program": "our DFT code", "energy_above_hull_meV_per_atom": 174, "magnetic_order": "none"}, "notes_on_the_results": {"notes": ["The remaining notes are on the crystal's structure and ground state.", "The crystal lies 174 meV per atom above another structure of this formula, one from the Materials Project in space group R-3m."]}, "run_times": {"this_property": ["Our DFT code, r²SCAN single point with Bader charges (16 atoms, 200 k-points): 28 s on 4 vCPUs (AMD EPYC)."]}}